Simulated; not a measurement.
{"formula": "Nb4InC2As", "space_group": "P-6m2", "property": "relaxed structure and formation energy", "method": {"name": "r²SCAN", "program": "dft", "known_error": "On alloys and other crystals with few anions or none in our tests, it missed measured formation enthalpies by 0.05 eV per atom and volumes by 1.5% on average. Its competing phases and elements may have used any of our builds. Put on one zero, their energies agreed within 0.13 meV per atom in nine of ten, but about one magnetic run in fifty ended in another state."}, "notes": ["A learned potential took the relaxation's first steps, and DFT finished it. No distortion of lower symmetry was looked for, except any that an order of spins or orbitals brings, so the crystal may be unstable against one.", "The hull is built from a list of measured and predicted phases of these elements, in the same method. Most of those were relaxed by a learned potential and then loosely by DFT, which in a few left the potential's cell as it was.", "In our tests the cohesive energies of 22 transition metals missed by 0.4 eV per atom on average, and a compound carries its elements' errors in proportion.", "The states at the Fermi level are averaged over about 0.1 eV.", "A label such as Nb1 counts that element's sites, in the structure's order.", "Our list of phases has no other structure of this formula, so none was compared."], "values": {"formation_energy_eV_per_atom": -0.633, "energy_above_hull_meV_per_atom": 13, "cohesive_energy_eV_per_atom": 6.41, "band_gap_eV": 0.0, "states_at_fermi_level_per_eV_per_atom": 0.42, "unenhanced_sommerfeld_coefficient_mJ_per_K2_per_mol_of_atoms": 0.99, "density_g_per_cm3": 8.03, "volume_Å3_per_atom": 15.14, "magnetic_order": "none", "dimensions_of_bonding": 3, "is_polar": false, "nearest_neighbours_Å": {"Nb–C": 2.19, "Nb–As": 2.65, "Nb–In": 3.04}, "neighbours": {"Nb1": "3 C at 2.23 Å, 3 As at 2.65 Å and 9 Nb (3 at 2.99 and 6 at 3.26 Å) [NbC₃As₃ octahedron, angles 76 to 95°]", "Nb2": "3 C at 2.19 Å, 9 Nb (3 at 2.99 and 6 at 3.26 Å) and 3 In at 3.04 Å", "In": "6 Nb at 3.04 Å and 6 In at 3.26 Å [anticuboctahedron]", "C": "6 Nb (3 at 2.19 and 3 at 2.23 Å)", "As": "6 Nb at 2.65 Å"}, "lowest_mixture_of_other_formulas": [{"formula": "Nb3CAs2", "space_group": "P6_3/mmc", "share_of_atoms": 0.375, "formation_energy_eV_per_atom": -0.782, "structure_is_from": "our own calculations"}, {"formula": "Nb3InC2", "space_group": "P6_3/mmc", "share_of_atoms": 0.375, "formation_energy_eV_per_atom": -0.591, "structure_is_by_analogy": true}, {"formula": "Nb2InC", "space_group": "P6_3/mmc", "share_of_atoms": 0.25, "formation_energy_eV_per_atom": -0.525, "structure_is_from": "the Materials Project"}], "energy_above_that_mixture_meV_per_atom": 13}, "structure": {"cell": {"a": 3.262, "c": 13.143}, "sites": [["Nb", "2g", 0, 0, 0.3583], ["Nb", "2h", "1/3", "2/3", 0.1818], ["In", "1a", 0, 0, 0], ["C", "2i", "2/3", "1/3", 0.2669], ["As", "1d", "1/3", "2/3", 0.5]], "relaxed_in": "r²SCAN", "before_relaxation": {"source": "a calculated one, made by putting other elements into a structure from the Materials Project or the Crystallography Open Database and relaxing it with the learned potential PET-OMat", "space_group": "P-6m2", "cell": {"a": 3.274, "c": 13.277}, "sites": [["Nb", "2g", 0, 0, 0.3569], ["Nb", "2h", "1/3", "2/3", 0.1814], ["In", "1a", 0, 0, 0], ["C", "2i", "2/3", "1/3", 0.266], ["As", "1d", "1/3", "2/3", 0.5]]}}, "notes_on_the_results": {"notes": ["Through its 3 C and 3 As, Nb1 shares a face with 1 Nb, edges with 9 Nb, and corners with 9 Nb (Nb–C/As–Nb 138 to 178°). Through its 3 C, Nb2 shares edges with 3 Nb, and corners with 9 Nb (Nb–C–Nb 96 to 178°). That count leaves out In.", "The formation energy is relative to bcc Nb, tetragonal In, graphite and black As (not its usual form).", "No lower state came from starting with parallel spins."]}, "run_times": {"relaxation_and_ground_state": ["The learned potential PET-MAD, first guess at the structure, which DFT may not use (8 atoms): 13 s on 4 vCPUs (AMD EPYC).", "r²SCAN single point, 5 runs (8 atoms): from 8 s (363 k-points, light settings) to 17 s (900 k-points) on 4 vCPUs (AMD EPYC), summing to 64 s.", "r²SCAN relaxation (8 atoms, 432 k-points, 5 steps): 18 s on 4 vCPUs (AMD EPYC).", "r²SCAN relaxation (8 atoms, 900 k-points, 4 steps): 11 s on 16 vCPUs (AMD EPYC).", "r²SCAN single point with band energies (8 atoms, 432 k-points, bands at 150 k-points): 23 s on 4 vCPUs (AMD EPYC).", "Together these used 11 vCPU-minutes."]}}